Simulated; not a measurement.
{"formula": "TiOsGe", "space_group": "Ima2", "property": "Bader charges", "method": {"name": "r²SCAN, with Bader's analysis of the density", "program": "our DFT code", "known_error": "In our tests on over 100 crystals, our DFT code's and VASP's mean charges of an element differed by 0.01 e in the median, and by about 0.3 e at most, in perchlorates, where our DFT code's match a calculation with all the electrons."}, "notes": ["Sites are numbered by element in the order of the structure's list, and are given only where an element's atoms differ by 0.05 e or more.", "A Bader charge is not an oxidation state: in a salt it's usually smaller, and in an alloy it also counts how the atoms share the space.", "Our own script averages the atoms' charges, and gives any maximum of the density on a bond between two like atoms of a non-metal or metalloid to those atoms.", "Electrons between the atoms, as in an electride, count as an atom's unless the density has a maximum there.", "The values leave out spin–orbit coupling."], "structure": {"cell": {"a": 7.227, "b": 11.333, "c": 6.577}, "sites": [["Ti", "4b", 0.25, 0.0008, 0], ["Ti", "4b", 0.25, 0.2294, 0.3445], ["Ti", "4b", 0.25, 0.6948, 0.881], ["Os", "4a", 0, 0, 0.3305], ["Os", "8c", 0.0414, 0.6262, 0.2081], ["Ge", "4b", 0.25, 0.0387, 0.5895], ["Ge", "8c", 0.0065, 0.6671, 0.5801]], "relaxed_in": "r²SCAN", "starting_structure": "a calculated one from the Materials Project"}, "values": {"mean_charges_e": {"Ti": 1.47, "Os": -1.01, "Ge": -0.47}, "charges_of_unlike_sites_e": {"Ti1": 1.47, "Ti2": 1.44, "Ti3": 1.51, "Ge1": -0.03, "Ge2": -0.68}, "mean_basin_volumes_Å3": {"Ti": 9.8, "Os": 19.6, "Ge": 15.5}}, "ground_state": {"method": "r²SCAN", "program": "our DFT code", "energy_above_hull_meV_per_atom": 0, "magnetic_order": "none"}, "run_times": {"this_property": ["Our DFT code, r²SCAN single point with Bader charges (18 atoms, 384 k-points): 36 s on 16 vCPUs (AMD EPYC)."]}}